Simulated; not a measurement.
{"formula": "CoMn2O6", "space_group": "C2/m", "property": "electric field gradients and quadrupole couplings", "method": {"name": "r²SCAN+U+rVV10 (U = 2.3 eV on Co and 1.7 eV on Mn)", "program": "dft", "known_error": "In our tests on 74 crystals, none a known magnet or with a U, 83 quadrupole couplings lay typically 10% from the measured ones, but small ones can be far off, and in four salts with nearly degenerate d orbitals Fe's Mössbauer splittings were mostly 1.6 to 3 times too large."}, "notes": ["The gradients are for atoms at rest. Vzz is the tensor's principal value of largest size. A coupling is the size of eQVzz/h, for the isotope's tabulated quadrupole moment Q (Stone, IAEA, INDC(NDS)-0833, 2021). A site's number counts its element's sites in the structure's order.", "The gradients are those of the magnetic state, whose order, uneven filling of the orbitals or slight distortion can give a site a gradient or an asymmetry that the structure's symmetry forbids. Where it makes a site's atoms differ, the largest is given. An NQR line leaves out the hyperfine field of that order, which would split it.", "The remaining notes are on the crystal's structure and ground state.", "In our tests on oxides, the gap in r²SCAN with a U missed measured ones by 0.5 eV on average, and was about as often too wide as too narrow.", "r²SCAN+U+rVV10 can choose the wrong magnetic order, or give one to a crystal that really has none."], "caution": "Some of these results are doubtful; see the notes after them.", "values": {"sites": {"Co": {"Vzz_1e21_V_per_m2": 12.4, "asymmetry": 0.4, "Vzz_axis": "at 58° to its shortest bond (to O)", "isotope": "59Co", "quadrupole_coupling_size_MHz": 126, "highest_NQR_line_MHz": 26.7}, "Mn": {"Vzz_1e21_V_per_m2": 2.15, "asymmetry": 0.05, "isotope": "55Mn", "quadrupole_coupling_size_MHz": 17.2, "highest_NQR_line_MHz": 5.15}, "O1": {"Vzz_1e21_V_per_m2": 3.77, "asymmetry": 0.86, "isotope": "17O", "quadrupole_coupling_size_MHz": 2.33, "highest_NQR_line_MHz": 0.632}, "O2": {"Vzz_1e21_V_per_m2": -3.33, "asymmetry": 0.0, "isotope": "17O", "quadrupole_coupling_size_MHz": 2.06, "highest_NQR_line_MHz": 0.619}, "O3": {"Vzz_1e21_V_per_m2": -4.15, "asymmetry": 0.58, "isotope": "17O", "quadrupole_coupling_size_MHz": 2.57, "highest_NQR_line_MHz": 0.729}}}, "structure": {"cell": {"a": 10.08, "b": 2.85, "c": 6.614, "beta": 102.86}, "sites": [["Co", "2a", 0, 0, 0], ["Mn", "4i", 0.3341, 0, 0.6686], ["O", "4i", 0.0381, 0, 0.2905], ["O", "4i", 0.294, 0, 0.3728], ["O", "4i", 0.3746, 0, 0.9621]], "relaxed_in": "r²SCAN+U+rVV10 (U = 2.3 eV on Co and 1.7 eV on Mn)", "starting_structure": "a calculated one from the Alexandria database"}, "ground_state": {"method": "r²SCAN+U+rVV10", "program": "dft", "energy_above_hull_meV_per_atom": 122, "magnetic_order": "ferromagnetic"}, "notes_on_the_results": {"notes": ["By Löwdin's projections, Co's d orbitals hold 7.05 electrons, and dxy + dx²−y² − (dxz + dyz)/2 − dz² is +0.35, with z along the axis of Vzz. These counts move charge from anions to cations, so they compare only between sites with like neighbours, and to about 0.03 electron. A positive imbalance makes Vzz more positive, but uneven p orbitals, which aren't counted, often outweigh it.", "Where the asymmetry is near 1, Vzz's sign and axis say little.", "The remaining notes are on the crystal's structure and ground state.", "The electrons with a U may settle in several states, and this is the lowest that a search found in this cell."]}, "run_times": {"this_property": ["r²SCAN+U+rVV10 single point with electric field gradients (9 atoms, 640 k-points, spin-polarised): 27 s on 16 vCPUs (AMD EPYC).", "r²SCAN+U+rVV10 single point (9 atoms, 640 k-points, spin-polarised): 32 s on 16 vCPUs (AMD EPYC).", "Together these used 16 vCPU-minutes."]}}